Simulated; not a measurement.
{"formula": "Sr4MoO6", "space_group": "C2/c", "property": "electronic permittivity and Born charges", "method": {"name": "HSE06 perturbation theory, with the ions held, on the structure from r²SCAN+U (U = 2.7 eV on Mo), in its magnetic order", "program": "dft", "known_error": "In our tests of HSE06 on 15 magnetic insulators, beside four in which it gave no value or didn't finish, the electronic permittivity was typically 6% from the measured one, and no crystal's mean error was much over 10%, except in two compounds of Eu, whose values were 20 and 51% too high, but no tested crystal had a moment on a 4d or 5d metal."}, "notes": ["The indices and the reflectance, at normal incidence, hold well below the gap and above the vibrations, and the polarisability is by Clausius and Mossotti's relation. A single permittivity is a mean over directions, and the single index and the reflectance follow from the mean electronic permittivity. The principal indices are listed lowest first, and the birefringence is their spread.", "Tensors have x along a and y in the plane of a and b, and a Born tensor is that of the atom at its site's listed position, with a row for each direction of the field. An element's sites are numbered in the structure's order.", "The structure's stability wasn't tested in HSE06.", "The remaining notes are on the crystal's structure and ground state.", "The gap in r²SCAN+U may be too narrow, but a U on Mo or W can also open a gap in a crystal that is really a metal.", "r²SCAN+U can choose the wrong magnetic order, or give one to a crystal that really has none.", "With a U, an order of the d orbitals can distort a crystal far more than it really does."], "values": {"electronic_permittivity": 3.98, "refractive_index": 2.0, "principal_refractive_indices": [1.949, 1.979, 2.059], "birefringence": 0.11, "reflectance_below_the_gap": 0.111, "electronic_polarisability_Å3_per_formula_unit": 19.9, "electronic_permittivity_tensor": [[4.11, 0, 0.2], [0, 3.92, 0], [0.2, 0, 3.93]], "born_charges_e": [{"site": "Sr1", "mean": 2.53, "tensor": [[2.9, 0, -0.31], [0, 2.42, 0], [-0.32, 0, 2.29]]}, {"site": "Sr2", "mean": 2.46, "tensor": [[3.19, 0, 1.01], [0, 1.71, 0], [0.94, 0, 2.48]]}, {"site": "Sr3", "mean": 2.55, "tensor": [[2.17, 0.14, -0.05], [0.2, 2.78, 0.37], [-0.01, 0.28, 2.69]]}, {"site": "Mo", "mean": 4.23, "tensor": [[4.59, 0.09, -0.18], [0.1, 4.5, 0.3], [-0.13, 0.36, 3.61]]}, {"site": "O1", "mean": -2.42, "tensor": [[-3.13, 0.67, 0.19], [0.64, -2.27, -0.15], [0.22, -0.24, -1.86]]}, {"site": "O2", "mean": -2.41, "tensor": [[-2.42, -0.65, -0.27], [-0.75, -2.89, -0.39], [-0.31, -0.42, -1.93]]}, {"site": "O3", "mean": -2.33, "tensor": [[-1.96, 0.02, -0.13], [-0.01, -1.94, 0.49], [-0.14, 0.43, -3.09]]}]}, "structure": {"cell": {"a": 9.763, "b": 9.765, "c": 7.01, "beta": 90.74}, "sites": [["Sr", "4e", 0, 0.1109, 0.25], ["Sr", "4e", 0, 0.745, 0.25], ["Sr", "8f", 0.1823, 0.4289, 0.3886], ["Mo", "4c", 0.25, 0.25, 0], ["O", "8f", 0.0735, 0.3547, 0.0588], ["O", "8f", 0.135, 0.0826, 0.9301], ["O", "8f", 0.2415, 0.3184, 0.7127]], "relaxed_in": "r²SCAN+U (U = 2.7 eV on Mo)", "starting_structure": "a calculated one from the Alexandria database"}, "ground_state": {"method": "r²SCAN+U", "program": "dft", "energy_above_hull_meV_per_atom": 27, "magnetic_order": "antiferromagnetic"}, "notes_on_the_results": {"notes": ["The remaining notes are on the crystal's structure and ground state.", "The crystal's relaxation began in space group R-3c with 22 atoms in the primitive cell, and didn't keep that symmetry."]}, "run_times": {"this_property": ["HSE06 single point (44 atoms, 8 k-points, spin-polarised): 16 min on 16 vCPUs (AMD EPYC).", "HSE06 DFPT permittivity and Born charges with their ground state (44 atoms, 8 k-points, spin-polarised): 54 min on 32 vCPUs (AMD EPYC).", "Together these used 33 vCPU-hours."]}}